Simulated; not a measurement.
{"formula": "Zr12AlSn3", "space_group": "P4/mmm", "property": "relaxed structure and formation energy", "method": {"name": "r²SCAN", "program": "dft", "known_error": "On alloys and other crystals with few anions or none in our tests, it missed measured formation enthalpies by 0.05 eV per atom and volumes by 1.5% on average. Its competing phases and elements may have used any of our builds. Put on one zero, their energies agreed within 0.13 meV per atom in nine of ten, but about one magnetic run in fifty ended in another state."}, "notes": ["A learned potential took the relaxation's first steps, and DFT finished it. No distortion of lower symmetry was looked for, except any that an order of spins or orbitals brings, so the crystal may be unstable against one.", "The values with spin–orbit coupling rest on a further run, with no atom moved. All the others leave it out.", "The hull is built from a list of measured and predicted phases of these elements, in the same method. Most of those were relaxed by a learned potential and then loosely by DFT, which in a few left the potential's cell as it was.", "In our tests the cohesive energies of 22 transition metals missed by 0.4 eV per atom on average, and a compound carries its elements' errors in proportion.", "The states at the Fermi level are averaged over about 0.1 eV.", "A label such as Zr1 counts that element's sites, in the structure's order.", "The formation energy is relative to ω-Zr (lower in r²SCAN than its usual form), fcc Al and grey Sn.", "Our list of phases has no other structure of this formula, so none was compared.", "r²SCAN puts grey tin, the reference for Sn, about 0.1 eV per atom too far below white tin, the metal (against the real difference in Mehl et al., arXiv:2010.07168). So a metal's formation energy can be about 0.1 eV too high for each Sn atom, as our fit to measured intermetallics also finds, with a wide scatter. That changes its energy above the hull only where elemental Sn is a competing phase."], "values": {"formation_energy_eV_per_atom": -0.37, "energy_above_hull_meV_per_atom": 32, "cohesive_energy_eV_per_atom": 5.47, "band_gap_eV": 0.0, "states_at_fermi_level_per_eV_per_atom": 0.85, "unenhanced_sommerfeld_coefficient_mJ_per_K2_per_mol_of_atoms": 1.99, "density_g_per_cm3": 6.98, "volume_Å3_per_atom": 21.97, "magnetic_order": "none", "formation_energy_with_spin_orbit_eV_per_atom": -0.371, "band_gap_with_spin_orbit_eV": 0.0, "states_at_fermi_level_with_spin_orbit_per_eV_per_atom": 0.84, "dimensions_of_bonding": 3, "is_polar": false, "nearest_neighbours_Å": {"Zr–Al": 3.09, "Zr–Zr": 3.09, "Zr–Sn": 3.14}, "neighbours": {"Zr1": "8 Zr at 3.09 Å and 4 Al at 3.14 Å [cuboctahedron]", "Zr2, Zr3 and Zr5": "4 Sn at 3.14 to 3.17 Å and 8 Zr at 3.14 to 3.17 Å [cuboctahedron]", "Zr4": "8 Zr (2 at 3.09, 4 at 3.14 and 2 at 3.16 Å), 2 Al at 3.09 Å and 2 Sn at 3.19 Å [cuboctahedron]", "Al": "12 Zr (8 at 3.09 and 4 at 3.14 Å) [cuboctahedron]", "Sn1 and Sn2": "12 Zr at 3.14 to 3.19 Å [cuboctahedron]"}, "lowest_mixture_of_other_formulas": [{"formula": "Zr5AlSn2", "space_group": "I4/mcm", "share_of_atoms": 0.5, "formation_energy_eV_per_atom": -0.593, "structure_is_by_analogy": true}, {"formula": "Zr", "share_of_atoms": 0.333}, {"formula": "Zr5Sn3", "space_group": "P6_3/mcm", "share_of_atoms": 0.167, "formation_energy_eV_per_atom": -0.633, "structure_is_from": "the Materials Project"}], "energy_above_that_mixture_meV_per_atom": 32}, "structure": {"cell": {"a": 4.435, "c": 17.873}, "sites": [["Zr", "1a", 0, 0, 0], ["Zr", "1b", 0, 0, 0.5], ["Zr", "2g", 0, 0, 0.2463], ["Zr", "4i", 0, 0.5, 0.1202], ["Zr", "4i", 0, 0.5, 0.373], ["Al", "1c", 0.5, 0.5, 0], ["Sn", "1d", 0.5, 0.5, 0.5], ["Sn", "2h", 0.5, 0.5, 0.2483]], "relaxed_in": "r²SCAN", "before_relaxation": {"source": "a guess, made by putting other elements into another crystal's structure, and relaxing or resizing it with learned potentials", "space_group": "P4/mmm", "cell": {"a": 4.439, "c": 17.716}, "sites": [["Zr", "1a", 0, 0, 0], ["Zr", "1b", 0, 0, 0.5], ["Zr", "2g", 0, 0, 0.2474], ["Zr", "4i", 0, 0.5, 0.1208], ["Zr", "4i", 0, 0.5, 0.3737], ["Al", "1c", 0.5, 0.5, 0], ["Sn", "1d", 0.5, 0.5, 0.5], ["Sn", "2h", 0.5, 0.5, 0.2483]]}}, "notes_on_the_results": {"notes": ["The relaxed crystal is itself among the listed phases, one built by analogy with a form of Zr₁₂In₃Al.", "No lower state came from starting with parallel or opposed spins."]}, "run_times": {"relaxation_and_ground_state": ["The learned potential PET-MAD, first guess at the structure, which DFT may not use (16 atoms): 11 s on 4 vCPUs (AMD EPYC).", "r²SCAN single point, 13 runs (16 atoms): from 18 s (98 k-points, light settings) to 39 s (98 k-points, spin-polarised, light settings) on 4 vCPUs (AMD EPYC), summing to 5.5 min.", "r²SCAN single point, 2 runs (16 atoms): 19 s (676 k-points) and 20 s (98 k-points, spin-polarised, light settings) on 16 vCPUs (AMD EPYC).", "r²SCAN relaxation (16 atoms, 144 k-points, 5 steps): 10 s on 16 vCPUs (AMD EPYC).", "r²SCAN single point with band energies (16 atoms, 243 k-points, bands at 77 k-points): 15 s on 16 vCPUs (AMD EPYC).", "r²SCAN single point with density of states (16 atoms, 50 k-points, 400-point k-mesh for the density of states): 10 s on 16 vCPUs (AMD EPYC).", "r²SCAN+SOC single point with density of states (16 atoms, 50 k-points, 400-point k-mesh for the density of states): 30 s on 16 vCPUs (AMD EPYC).", "Together these used 51 vCPU-minutes."]}}